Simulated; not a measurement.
{"formula": "CsLaCuF6", "space_group": "Imma", "property": "magnetic ground state among collinear orders", "method": {"name": "r²SCAN+U (U = 3 eV on Cu)", "program": "dft", "known_error": "It can choose the wrong order, or give one to a crystal that really has none, and on three antiferromagnets of divalent Cu in our tests, r²SCAN with a U made the strongest coupling 1.3 to 1.9 times the measured one. Its competing phases and elements may have used any of our builds. Put on one zero, their energies agreed within 0.13 meV per atom in nine of ten, but about one magnetic run in fifty ended in another state."}, "notes": ["The moments are spins alone, and a site's is that within a sphere whose radius is about 0.4 of its atom's shortest bond.", "A label such as F3 counts that element's sites, in the structure's order.", "In our tests on five chlorides and bromides, the gap in r²SCAN with a U was up to 1.5 eV too narrow. We have tested no fluoride, whose gap may be several eV too narrow."], "caution": "Some of these results are doubtful; see the notes after them.", "values": {"magnetic_order": "antiferromagnetic", "kind_of_order_is_decided_in_this_method": true, "net_moment_μB_per_formula_unit": 0.0, "site_moments_μB": {"Cu": [0.8, -0.8], "F3": [0.05, -0.05]}, "list_of_orders": [{"order": "the ground state's order (spins opposed in all of the Cu–Cu pairs at 3.94 Å and all at 6.44 Å)", "energy_meV_per_magnetic_atom": -1.0}, {"order": "spins opposed in none of the Cu–Cu pairs at 3.94 Å and all at 6.44 Å", "energy_meV_per_magnetic_atom": -1.0}, {"order": "spins opposed in all of the Cu–Cu pairs at 3.94 Å and half at 6.44 Å", "energy_meV_per_magnetic_atom": -0.5}, {"order": "spins opposed in half of the Cu–Cu pairs at 3.94 Å and half at 6.44 Å", "energy_meV_per_magnetic_atom": -0.5}, {"order": "parallel spins", "energy_meV_per_magnetic_atom": 0}]}, "structure": {"cell": {"a": 7.883, "b": 7.873, "c": 10.184}, "sites": [["Cs", "4e", 0, 0.25, 0.6697], ["La", "4c", 0.25, 0.25, 0.25], ["Cu", "4a", 0, 0, 0], ["F", "4e", 0, 0.25, 0.1033], ["F", "4e", 0, 0.25, 0.3778], ["F", "16j", 0.1784, 0.0154, 0.8688]], "relaxed_in": "r²SCAN+U (U = 3 eV on Cu)", "starting_structure": "a calculated one from the Alexandria database"}, "ground_state": {"method": "r²SCAN+U", "program": "dft", "energy_above_hull_meV_per_atom": 72}, "notes_on_the_results": {"notes": ["By their coarse meshes of k-points, the list's energies can be several meV off.", "Spins are opposed in all of the Cu–Cu pairs at 3.94 Å. The spins form alternating (011) layers, 3.1 Å apart.", "This is the lowest state found from eight collinear starts. The list's distances and energies, per Cu, are from rougher runs with fewer k-points, on the structure relaxed from parallel spins. With the full k-points, and relaxed only where that promised a gain, this state lies 1.0 meV per Cu below parallel spins. Relaxing this order promised next to no gain, so its structure is the one to which the parallel start relaxed. The list leaves out further states, from −0.5 up.", "The electrons with a U may settle in several states, and this is the lowest that a search found in this cell."]}}